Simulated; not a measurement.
{"formula": "Nb2O2(Se2O5)(SeO3)2", "space_group": "Pc", "property": "band gap", "method": {"name": "HSE06, without phonons or spin–orbit coupling, but for the values that name the coupling", "program": "dft", "known_error": "In our tests on 25 oxides of early transition metals to which it gave 2 to 4 eV, HSE06 missed the measured gap, mostly an edge of absorption, by 0.4 eV on average, and was usually too wide."}, "notes": ["Coordinates of k are in the reciprocal axes of the conventional cell."], "structure": {"cell": {"a": 11.461, "b": 6.724, "c": 7.59, "beta": 108.95}, "sites": [["Nb", "2a", 0, 0.0043, 0], ["Nb", "2a", 0.3496, 0.4932, 0.8893], ["Se", "2a", 0.0126, 0.4442, 0.7393], ["Se", "2a", 0.336, 0.0567, 0.1524], ["Se", "2a", 0.6613, 0.4824, 0.4333], ["Se", "2a", 0.6739, 0.0709, 0.7794], ["O", "2a", 0.0034, 0.0781, 0.2282], ["O", "2a", 0.011, 0.2871, 0.5592], ["O", "2a", 0.168, 0.4784, 0.8323], ["O", "2a", 0.1828, 0.0144, 0.0538], ["O", "2a", 0.3327, 0.2156, 0.3279], ["O", "2a", 0.3552, 0.4212, 0.6647], ["O", "2a", 0.3595, 0.2133, 0.9899], ["O", "2a", 0.5305, 0.4727, 0.5034], ["O", "2a", 0.5879, 0.0995, 0.3288], ["O", "2a", 0.6775, 0.246, 0.964], ["O", "2a", 0.7669, 0.4157, 0.626], ["O", "2a", 0.8205, 0.0212, 0.3891], ["O", "2a", 0.9921, 0.287, 0.9028]], "relaxed_in": "r²SCAN", "starting_structure": "a calculated one from the Materials Project"}, "values": {"band_gap_eV": 3.71, "gap_type": "indirect, but nearly direct", "valence_top_at": "zone-boundary point k = (0.5, 0.5, 0)", "conduction_bottom_at": "zone-boundary point k = (0, 0.5, 0)", "least_direct_gap_eV": 3.73, "least_direct_gap_at": "zone-boundary point k = (0, 0.5, 0)", "band_gap_with_spin_orbit_eV": 3.7}, "ground_state": {"method": "r²SCAN", "program": "dft", "energy_above_hull_meV_per_atom": 0, "band_gap_eV": 2.82, "magnetic_order": "none"}, "notes_on_the_results": {"notes": ["At their nearest, the two edges' k-points lie 0.29 Å⁻¹ apart.", "The gap with spin–orbit coupling is HSE06's, less the 0.01 eV that the coupling takes from the gap in r²SCAN on this structure."]}, "run_times": {"this_property": ["HSE06 single point with band energies (38 atoms, 18 k-points, bands at 6 k-points): 99 s on 16 vCPUs (AMD EPYC).", "r²SCAN+SOC single point with band energies (38 atoms, 18 k-points, with a search for the band edges over many further k-points): 4.2 min on 16 vCPUs (AMD EPYC).", "Together these used 94 vCPU-minutes.", "Of these, the runs added for a study of the band edges with spin–orbit coupling (methods run: r²SCAN+SOC) used 67 vCPU-minutes.", "A calculation may also rest on runs that weren't added for it."]}}